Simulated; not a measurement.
{"formula": "SrRuO3", "space_group": "C2/m", "property": "phonon spectrum", "method": {"name": "harmonic phonons by finite displacements in r²SCAN", "program": "The DFT code for the forces and phonopy 4.13 for the interpolation, with our own scripts for the force constants and sums", "known_error": "In our tests of r²SCAN on insulators without moments, the highest optical frequency at Γ, without any longitudinal shift, was typically 1.3% from the measured one (91 crystals) and the entropy at 298 K 1.2% (62), with nine in ten within about 6 and 4%, but one soft polar mode was 30% too low."}, "notes": ["The force constants are from frozen waves at 14 distinct wavevectors, on a superlattice that is at least 12 Å across.", "The LO–TO splitting is from Born charges and ε∞ found by perturbation theory with r²SCAN.", "The sums over the modes are given whether or not the crystal survives to each temperature, and leave out anharmonicity and thermal expansion.", "An instability between the calculated wavevectors could be missed, as could a weak one to a uniform strain.", "The Debye temperature is that of a Debye spectrum with the same mean frequency, and can lie far from the usual one, which rests on the sound waves.", "The dispersion's lines are in the reciprocal axes of the conventional cell, and run from Γ up to the wave that doubles the primitive cell. A point with * is interpolated, which is least sure for the lowest branches, and can make a real mode imaginary. At ζ = 0 the longitudinal modes have their shift for that direction.", "Wavevectors q are in the reciprocal axes of the conventional cell."], "caution": "The crystal's structure or ground state is in some doubt; see the notes after the results.", "values": {"has_imaginary_modes": false, "highest_frequency_cm-1": 749, "optical_frequencies_at_gamma_cm-1": [101, 110, 122, 146, 152, 173, 185, 200, 279, 290, 315, 336, 339, 406, 430, 440, 460, 478, 487, 490, 493, 499, 540, 577, 621, 660, 733], "frequencies_at_zone_boundary_cm-1": {"q = (1, 0, 0)": [65, 72, 97, 105, 112, 119, 143, 168, 180, 192, 205, 266, 285, 325, 329, 348, 404, 419, 439, 461, 484, 493, 497, 498, 498, 550, 603, 655, 700, 740], "q = (0, 0, 1/2)": [70, 71, 82, 90, 107, 118, 141, 143, 192, 200, 209, 267, 286, 324, 330, 338, 410, 440, 447, 460, 477, 484, 485, 503, 512, 523, 618, 662, 684, 736], "q = (1, 0, 1/2)": [76, 80, 98, 99, 104, 107, 143, 152, 168, 184, 221, 287, 301, 315, 330, 339, 413, 416, 446, 460, 483, 484, 502, 510, 528, 531, 570, 620, 682, 749], "q = (1/2, 1/2, 1/2)": [77, 92, 123, 170, 191, 206, 214, 224, 229, 248, 301, 303, 309, 316, 328, 330, 411, 413, 434, 443, 459, 463, 490, 491, 518, 523, 568, 620, 629, 666], "q = (1/2, 1/2, 0)": [80, 91, 121, 170, 195, 198, 218, 218, 232, 256, 299, 302, 311, 314, 328, 328, 414, 416, 438, 441, 444, 456, 490, 493, 520, 526, 568, 621, 630, 666]}, "dispersion_cm-1": {"(ζ, 0, 0)": {"ζ = 0": [0, 0, 0, 101, 110, 122, 146, 170, 185, 192, 200, 287, 290, 315, 336, 339, 406, 430, 440, 460, 486, 487, 493, 499, 502, 540, 621, 632, 725, 733], "ζ = 1/2": [41, 47, 75, 101, 114, 116, 146, 166, 188, 189, 204, 273, 291, 319, 336, 341, 405, 425, 439, 461, 484, 491, 493, 499, 501, 545, 610, 645, 712, 738], "ζ = 1": [65, 72, 97, 105, 112, 119, 143, 168, 180, 192, 205, 266, 285, 325, 329, 348, 404, 419, 439, 461, 484, 493, 497, 498, 498, 550, 603, 655, 700, 740]}, "(0, ζ, 0)": {"ζ = 0": [0, 0, 0, 101, 110, 128, 146, 152, 173, 185, 200, 279, 290, 315, 336, 345, 406, 430, 460, 475, 478, 487, 490, 499, 540, 542, 577, 621, 660, 733], "ζ = 1/2": [80, 90, 122, 168, 198, 199, 214, 218, 232, 256, 295, 307, 310, 314, 328, 328, 413, 417, 438, 441, 444, 456, 491, 492, 520, 527, 567, 621, 630, 666], "ζ = 1": [65, 72, 97, 105, 112, 119, 143, 168, 180, 192, 205, 266, 285, 325, 329, 348, 404, 419, 439, 461, 484, 493, 497, 498, 498, 550, 603, 655, 700, 740]}, "(0, 0, ζ)": {"ζ = 0": [0, 0, 0, 101, 110, 122, 146, 160, 185, 200, 207, 289, 290, 315, 336, 339, 406, 438, 440, 460, 478, 487, 492, 493, 499, 540, 621, 659, 685, 733], "ζ = 1/4*": [40, 40, 78, 98, 106, 113, 128, 175, 188, 197, 203, 277, 289, 318, 335, 338, 408, 439, 443, 460, 477, 488, 488, 497, 502, 535, 619, 661, 685, 734], "ζ = 1/2": [70, 71, 82, 90, 107, 118, 141, 143, 192, 200, 209, 267, 286, 324, 330, 338, 410, 440, 447, 460, 477, 484, 485, 503, 512, 523, 618, 662, 684, 736]}}, "density_of_states": {"bin_width_cm-1": 40, "percent_of_modes": [0, 2, 9, 6, 10, 6, 3, 9, 8, 0, 9, 10, 10, 5, 3, 5, 3, 2, 1]}, "mean_frequency_cm-1": 353, "mean_frequency_by_element_cm-1": {"Sr": 144, "Ru": 274, "O": 449}, "debye_temperature_of_the_mean_frequency_K": 678, "widest_gap_cm-1": 51, "branch_groups": [{"branches": 16, "range_cm-1": [0, 348], "kinetic_energy_percent": {"Sr": 37, "O": 32, "Ru": 31}}, {"branches": 10, "range_cm-1": [399, 550], "kinetic_energy_percent": {"O": 93}}, {"branches": 4, "range_cm-1": [562, 749], "kinetic_energy_percent": {"O": 90}}], "zero_point_energy_meV_per_atom": 65.7, "vibrational_free_energy_meV_per_atom": {"50 K": 66, "100 K": 64, "200 K": 56, "298 K": 40, "600 K": -46, "1000 K": -214}, "vibrational_entropy_J_per_K_mol_atoms": {"50 K": 1.1, "100 K": 4.4, "200 K": 12.2, "298 K": 19.0, "600 K": 34.1, "1000 K": 46.3}, "isochoric_heat_capacity_J_per_K_mol_atoms": {"50 K": 2.7, "100 K": 7.4, "200 K": 15.1, "298 K": 19.2, "600 K": 23.2, "1000 K": 24.3}, "isochoric_specific_heat_at_298_K_J_per_g_K": 0.405, "mean_on_site_force_constant_N_per_m": {"Sr": 123, "Ru": 566, "O": 208}, "rms_displacement_along_one_axis_at_298_K_Å": {"Sr": 0.079, "Ru": 0.053, "O": 0.073}, "rms_displacement_along_one_axis_at_0_K_Å": {"Sr": 0.039, "Ru": 0.029, "O": 0.053}, "rms_displacement_by_axis_at_298_K_Å": {"Sr": {"a": 0.078, "b": 0.068, "c": 0.087}, "Ru": {"a": 0.057, "b": 0.05, "c": 0.053}, "O": {"a": 0.074, "b": 0.072, "c": 0.075}}}, "measured": ["Measured on SrRuO3 (Pnma): Debye temperature 448 K (polycrystal, from elastic constants, speeds of sound).", "Measured on SrRuO3 (Pnma): Debye temperature 413 K (polycrystal, calorimetric, T^3 term of the low-temperature specific heat)."], "structure": {"cell": {"a": 12.265, "b": 3.174, "c": 6.7, "beta": 100.74}, "sites": [["Sr", "4i", 0.0993, 0, 0.3726], ["Ru", "4i", 0.2993, 0, 0.143], ["O", "4i", 0.1404, 0, 0.0014], ["O", "4i", 0.2496, 0, 0.6985], ["O", "4i", 0.433, 0, 0.334]], "relaxed_in": "r²SCAN", "starting_structure": "a calculated one from the Alexandria database"}, "ground_state": {"method": "r²SCAN", "program": "dft", "energy_above_hull_meV_per_atom": 131, "magnetic_order": "none"}, "notes_on_the_results": {"notes": ["The optical frequencies at Γ are without the shift of the longitudinal modes, which takes none above the highest.", "The zone's boundary is listed only where a wave doubles the cell. The softest mode there has 58% of its kinetic energy on Ru, 21% on Sr and 21% on O, and moves the atoms mostly along b.", "The remaining notes are on the crystal's structure and ground state.", "The crystal lies 131 meV per atom above another structure of this formula, one from the Materials Project in space group Pnma.", "At its size, the gap in r²SCAN is typically 20 to 40% too narrow, by our tests, and can be under half the real one."]}, "run_times": {"this_property": ["r²SCAN single point, 179 runs: from 10 s (10 atoms, 480 k-points) to 1.7 min (40 atoms, 120 k-points) on 16 vCPUs (AMD EPYC), summing to 2.6 h.", "r²SCAN DFPT permittivity and Born charges with their ground state (10 atoms, 160 k-points, further k-points of its own for the field's response): 22 s on 16 vCPUs (AMD EPYC).", "phonopy, phonon spectrum and thermal properties from given force constants (10 atoms): 5 s on 4 vCPUs (AMD EPYC).", "phonopy, phonon density of states from given force constants (10 atoms): 3 s on 4 vCPUs (AMD EPYC).", "phonopy, phonon dispersion from given force constants (10 atoms): 2 s on 4 vCPUs (AMD EPYC).", "Together these used 42 vCPU-hours."]}}